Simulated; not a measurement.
{"formula": "RbAg2BiBr6", "space_group": "R3", "property": "relaxed structure and formation energy", "method": {"name": "r²SCAN+rVV10", "program": "dft"}, "notes": ["A learned potential took the relaxation's first steps, and DFT finished it. No distortion of lower symmetry was looked for, except any that an order of spins or orbitals brings, so the crystal may be unstable against one.", "The values with spin–orbit coupling rest on a further run, with no atom moved. All the others leave it out. In our tests on four compounds of Pb, formation energies lay 0.12 eV per atom below measured enthalpies on average without the coupling, and 0.03 below with it.", "The hull is built from a list of measured and predicted phases of these elements, in the same method. Most of those were relaxed by a learned potential and then loosely by DFT, which in a few left the potential's cell as it was.", "In our tests the cohesive energies of 22 transition metals missed by 0.4 eV per atom on average, and a compound carries its elements' errors in proportion.", "Without spin–orbit coupling, which lowers free atoms of Tl, Pb, Bi and Po, the cohesive energy is too high.", "A label such as Ag1 counts that element's sites, in the structure's order.", "The formation energy is relative to bcc Rb, fcc Ag, rhombohedral Bi and solid Br₂.", "Our list of phases has no other structure of this formula, so none was compared.", "r²SCAN+rVV10 puts Cu's and Ag's filled d levels too high, so such a compound's gap is typically 1 to 2 eV too narrow, and can close.", "With spin–orbit coupling a gap in r²SCAN+rVV10 is usually too narrow, so it needn't be nearer the real one than the gap without."], "structure": {"cell": {"a": 7.425, "c": 20.031}, "sites": [["Rb", "3a", 0, 0, 0], ["Ag", "3a", 0, 0, 0.1981], ["Ag", "3a", 0, 0, 0.7232], ["Bi", "3a", 0, 0, 0.5318], ["Br", "9b", 0.0034, 0.3466, 0.4597], ["Br", "9b", 0.0991, 0.7606, 0.2889]], "relaxed_in": "r²SCAN+rVV10", "before_relaxation": {"source": "a calculated one from the Alexandria database", "space_group": "R3", "cell": {"a": 7.582, "c": 20.546}, "sites": [["Rb", "3a", 0, 0, 0], ["Ag", "3a", 0, 0, 0.1982], ["Ag", "3a", 0, 0, 0.7247], ["Bi", "3a", 0, 0, 0.5292], ["Br", "9b", 0.0025, 0.3442, 0.4584], ["Br", "9b", 0.0992, 0.7545, 0.2847]]}}, "values": {"formation_energy_eV_per_atom": -0.888, "energy_above_hull_meV_per_atom": 35, "cohesive_energy_eV_per_atom": 2.75, "band_gap_eV": 2.35, "gap_is_direct": false, "least_direct_gap_eV": 2.38, "density_g_per_cm3": 5.16, "volume_Å3_per_atom": 31.88, "magnetic_order": "none", "formation_energy_with_spin_orbit_eV_per_atom": -0.848, "band_gap_with_spin_orbit_eV": 1.68, "least_direct_gap_with_spin_orbit_eV": 1.69, "dimensions_of_bonding": 3, "is_polar": true, "nearest_neighbours_Å": {"Ag–Br": 2.79, "Bi–Br": 2.83, "Rb–Br": 3.31}, "neighbours": {"Rb": "6 Br (3 at 3.31 and 3 at 3.52 Å) [RbBr₆ octahedron, angles 74 to 113°]", "Ag1": "6 Br (3 at 2.84 and 3 at 2.88 Å) [AgBr₆ octahedron, angles 81 to 98°]", "Ag2": "6 Br (3 at 2.79 and 3 at 2.97 Å) [AgBr₆ octahedron, angles 79 to 100°]", "Bi": "6 Br (3 at 2.83 and 3 at 2.94 Å) [BiBr₆ octahedron, angles 81 to 99°]", "Br1": "2 Ag at 2.79 and 2.84 Å, 1 Bi at 2.94 Å and 1 Rb at 3.52 Å", "Br2": "1 Bi at 2.83 Å, 2 Ag at 2.88 and 2.97 Å and 1 Rb at 3.31 Å"}, "shortest_distances_of_other_pairs_Å": {"Ag–Bi": 3.83, "Rb–Ag": 3.97}, "lowest_mixture_of_other_formulas": [{"formula": "Rb3Bi2Br9", "space_group": "P2_1/c", "share_of_atoms": 0.467, "formation_energy_eV_per_atom": -1.372, "structure_is_from": "the Materials Project"}, {"formula": "AgBr", "space_group": "Fm-3m", "share_of_atoms": 0.4, "formation_energy_eV_per_atom": -0.436, "structure_is_from": "the Materials Project"}, {"formula": "BiBr3", "space_group": "C2/m", "share_of_atoms": 0.133, "formation_energy_eV_per_atom": -0.814, "structure_is_from": "the Materials Project"}], "energy_above_that_mixture_meV_per_atom": 35}, "notes_on_the_results": {"notes": ["Through its 6 Br, Ag1 shares edges with 3 Bi, and corners with 6 Ag (Ag–Br–Ag 132 to 159°). Through its 6 Br, Ag2 shares a face with 1 Bi, and corners with 6 Ag (Ag–Br–Ag 132 to 159°) and 3 Bi. Through its 6 Br, Bi shares a face with 1 Ag, edges with 3 Ag, and corners with 3 Ag. That count leaves out Rb.", "No moments survive from a start with parallel spins.", "The band gap is indirect, from the zone-boundary point k = (0, 0.5, 1) to Γ. The least direct gap lies at a point near k = (0, 0, 0.25). Here k is in the reciprocal axes of the conventional cell."], "on_the_method": {"known_error": "On compounds with a large volume per atom in our tests, it missed measured formation enthalpies by 0.06 eV per atom and volumes by 1.7% on average. Its competing phases and elements may have used any of our builds. Put on one zero, their energies agreed within 0.13 meV per atom in nine of ten, but about one magnetic run in fifty ended in another state."}}, "run_times": {"relaxation_and_ground_state": ["The learned potential PET-MAD, first guess at the structure, which DFT may not use (10 atoms): 9 s on 4 vCPUs (AMD EPYC).", "r²SCAN+rVV10 single point, 3 runs (10 atoms): from 8 s (25 k-points) to 18 s (5×5×5 k-mesh) on 4 vCPUs (Intel Xeon), summing to 36 s.", "r²SCAN+rVV10 relaxation (10 atoms, 3×3×3 k-mesh, 6 steps): 18 s on 4 vCPUs (Intel Xeon).", "r²SCAN+rVV10 single point with band energies (10 atoms, 3×3×3 k-mesh, bands at 51 k-points): 14 s on 16 vCPUs (Intel Xeon).", "r²SCAN+rVV10 single point with band energies, 2 runs (10 atoms, 3×3×3 k-mesh): 12 s (bands at 7 k-points) and 26 s (bands at 40 k-points) on 4 vCPUs (Intel Xeon).", "r²SCAN+rVV10+SOC single point with band energies, 2 runs (10 atoms, 25 k-points): 13 s (bands at 9 k-points) and 18 s (with a search for the band edges over many further k-points) on 16 vCPUs (Intel Xeon).", "Together these used 19 vCPU-minutes."]}}